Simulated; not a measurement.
{"formula": "La2RhZnIn", "space_group": "P2_1/m", "property": "plasma frequency and Fermi velocity", "method": {"name": "r²SCAN", "program": "The DFT code and BoltzTraP2 26.3.1", "known_error": "In our tests on 28 metals, its plasma frequencies missed the measured ones by 13% in the median and were mostly too high, most of all in the magnets Fe and FeSn, at 1.7 and 2.6 times the measured."}, "notes": ["BoltzTraP2 interpolated the bands from 1635 irreducible k-points. The sums over the Fermi surface are at 300 K, without spin–orbit coupling. The plasma frequency is Drude's, unscreened. All electrons are taken to have one mean free path λ, which isn't calculated. Correlations that make electrons heavier are left out."], "values": {"plasma_frequency_eV": 2.76, "rms_fermi_velocity_1e5_m_per_s": 4.07, "resistivity_times_mean_free_path_1e-16_ohm_m2": 27.9, "lowest_plasma_frequency_eV": 2.37, "highest_plasma_frequency_eV": 3.24, "resistivity_times_mean_free_path_along_best_axis_1e-16_ohm_m2": 21.5, "resistivity_times_mean_free_path_along_worst_axis_1e-16_ohm_m2": 35.5}, "structure": {"cell": {"a": 7.254, "b": 4.582, "c": 8.061, "beta": 107.26}, "sites": [["La", "2e", 0.143, 0.25, 0.3427], ["La", "2e", 0.2723, 0.25, 0.946], ["Rh", "2e", 0.8818, 0.25, 0.9117], ["Zn", "2e", 0.5552, 0.25, 0.6785], ["In", "2e", 0.6603, 0.25, 0.3493]], "relaxed_in": "r²SCAN", "starting_structure": "a calculated one from the Alexandria database"}, "ground_state": {"method": "r²SCAN", "program": "dft", "energy_above_hull_meV_per_atom": 51, "magnetic_order": "none"}, "notes_on_the_results": {"notes": ["The plasma frequency is 3.24 eV along b, 2.59 at 12° from [101] and 2.37 at 6° from [10−1], with a root mean square of 2.76. On their own k-mesh, these sums have 0.45 states per eV and atom at the Fermi level.", "The resistivity times λ is 21.5 × 10⁻¹⁶ Ω m² along b, 30.1 at 14° from [101] and 35.5 at 7° from [10−1], with a harmonic mean of 27.9."]}, "run_times": {"this_property": ["r²SCAN single point with band energies, 7 runs (10 atoms, 180 k-points): from 14 s (bands at 84 k-points) to 70 s (bands at 1,635 k-points) on 16 vCPUs (AMD EPYC), summing to 3.5 min.", "BoltzTraP2, band interpolation and Boltzmann transport, 4 runs (10 atoms): from 3 s (6 bands, 84 irreducible k-points) to 12 s (7 bands, 1,635 irreducible k-points) on 4 vCPUs (AMD EPYC), summing to 22 s.", "Together these used 58 vCPU-minutes."]}}